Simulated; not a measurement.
{"formula": "C18H26CuN4O4", "space_group": "P-1", "property": "refractive index and optical absorption", "method": {"name": "r²SCAN+rVV10 by independent particles, moved to HSE06's gap, without excitons, local fields, phonons or spin–orbit coupling", "program": "dft", "known_error": "We have no test on magnets, and in our tests on 54 other crystals with direct gaps over 1.2 eV, it missed the refractive index measured below the gap by 3% on average."}, "notes": ["In a magnet one shift for all transitions is crude, and those within an ion's own shell, which colour many such crystals, are missing. Local fields, which are strong in a molecule or a molecular ion, would lower the index most along its bonds, and can halve the birefringence, though they hardly changed a carbonate's.", "The onsets share the error of HSE06's gap. In our tests on nine magnetic oxides of copper, HSE06's gap was always wider than the measured one, by 1.4 eV on average.", "Coordinates of k are in the reciprocal axes of the conventional cell.", "The remaining notes are on the crystal's structure and ground state.", "r²SCAN binds monovalent Cu in oxides too weakly against divalent Cu and the metal, by about 0.1 eV for each Cu atom in our test against measurement. So it makes Cu₂O unstable against CuO and Cu, though the real one is stable.", "Without a U, the gap in r²SCAN+rVV10 of a compound with moments on an open d shell can be several times too narrow.", "r²SCAN+rVV10 can choose the wrong magnetic order, or give one to a crystal that really has none."], "caution": "Some of these results are doubtful; see the notes after them.", "values": {"refractive_index_at_long_wavelengths": 1.69, "electronic_permittivity": 2.86, "refractive_index_at_589_nm": 1.72, "refractive_index_at_589_nm_by_polarisation": {"at 30° from c": 1.57, "at 32° from b": 1.74, "at 37° from a": 1.85}, "birefringence_at_long_wavelengths": 0.251, "birefringence_at_589_nm": 0.284, "abbe_number": 30, "onset_of_direct_absorption_at_1_per_μm_eV": 4.59, "onset_above_band_gap_eV": 0.87, "onset_of_direct_absorption_at_10_per_μm_eV": 5.2, "direct_absorption_at_589_nm_per_μm": 0, "efficiency_of_an_ideal_solar_cell_0.5_μm_thick_by_direct_absorption_percent": 0.1}, "structure": {"cell": {"a": 7.896, "b": 7.425, "c": 7.912, "alpha": 93.67, "beta": 99.73, "gamma": 92.12}, "sites": [["N", "2i", 0.1714, 0.8474, 0.9085], ["N", "2i", 0.4648, 0.4728, 0.275], ["H", "2i", -0.0255, 0.6195, 0.4092], ["H", "2i", 0.044, 0.6093, 0.9429], ["H", "2i", 0.0522, 0.1703, 0.4832], ["H", "2i", 0.1553, 0.7452, 0.5371], ["H", "2i", 0.2465, 0.4103, 0.8402], ["H", "2i", 0.2293, 0.335, 0.1649], ["H", "2i", 0.2227, 0.4934, 0.3416], ["H", "2i", 0.3116, 0.2806, 0.3752], ["H", "2i", 0.3233, 0.0667, 0.8693], ["H", "2i", 0.3817, 0.2874, 0.6644], ["H", "2i", 0.406, 0.7242, 0.376], ["H", "2i", 0.4511, 0.1073, 0.2307], ["H", "2i", 0.4444, 0.7248, 0.1623], ["Cu", "1a", 0, 0, 0], ["C", "2i", 0.0348, 0.7534, 0.4484], ["C", "2i", 0.0627, 0.8549, 0.2957], ["C", "2i", 0.1557, 0.6659, 0.8993], ["C", "2i", 0.2721, 0.5545, 0.8414], ["C", "2i", 0.2986, 0.3909, 0.2903], ["C", "2i", 0.3126, 0.9207, 0.8603], ["C", "2i", 0.4194, 0.6304, 0.7879], ["C", "2i", 0.4384, 0.8216, 0.8031], ["C", "2i", 0.5153, 0.3314, 0.7132], ["O", "2i", 0.045, 0.1855, 0.8447], ["O", "2i", 0.179, 0.9747, 0.3087]], "relaxed_in": "r²SCAN+rVV10", "starting_structure": "a measured one from the Crystallography Open Database"}, "ground_state": {"method": "r²SCAN+rVV10", "program": "dft", "energy_above_hull_meV_per_atom": 159, "magnetic_order": "ferromagnetic", "kind_of_order_is_decided_in_this_method": false}, "notes_on_the_results": {"notes": ["Every transition is moved up by 1.58 eV, which makes the least direct gap 3.72 eV, as in HSE06. That is also its band gap.", "The transition across r²SCAN+rVV10's least direct gap, at the zone-boundary point k = (0, 0.5, 0), is forbidden or nearly so: its Kane energy 2|p|²/m is under 0.01 eV. The first transition at that point whose mean Kane energy is 1 eV or more lies 1.55 eV higher.", "Direct absorption that is under 1 per μm, but can still matter in a thick piece, begins at the least direct gap of 3.72 eV.", "Some polarisation reaches 1 per μm at 3.99 eV, but from 4.07 to 4.55 eV none does, and only at 5.26 eV do they all. The first polarisation lies at 45° from b and the last at 43° from c, 48° apart. In between, the strongest absorption falls back to 0.00 per μm, at 4.35 eV.", "Up to 11 eV, the mean ε₂, smoothed by 0.1 eV, has 5 peaks, of which the lowest in energy and the most prominent are 4.4 at 5.5 eV, 2.7 at 7.2 eV, 1.9 at 8.4 eV and 1.7 at 10.6 eV.", "A weaker band lies below the main absorption, and the onset at 1 per μm may be either's.", "The remaining notes are on the crystal's structure and ground state.", "Its volume ends 7% smaller than in the measured structure from which it began. The calculation leaves out thermal and zero-point expansion.", "The magnetic order is undecided, since the lowest states are too close to rank with confidence. The spins lie 7.4 Å or more apart and hardly couple, so they would be paramagnetic at all but the lowest temperatures.", "The gap depends on the order: in r²SCAN+rVV10 and on the same k-points, another state, with opposed spins and no net moment, has a gap that is 0.06 eV wider."]}, "run_times": {"this_property": ["HSE06 single point with band energies (53 atoms, 16 k-points, bands at 1 k-point, spin-polarised): 56 s on 16 vCPUs (AMD EPYC).", "r²SCAN+rVV10 single point with independent-particle optics (53 atoms, 90 k-points, 199 bands, k·p interpolation between the k-points, spin-polarised): 2.2 min on 16 vCPUs (AMD EPYC).", "r²SCAN+rVV10 single point with independent-particle optics (53 atoms, 90 k-points, 1 k-point for the optics, 67 empty bands, spin-polarised): 1.9 min on 16 vCPUs (AMD EPYC).", "Together these used 80 vCPU-minutes."]}}